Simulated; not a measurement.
{"reaction": "[Cu(H₂O)₆]²⁺ + C₅HF₆O₂⁻ ⇌ [Cu(C₅HF₆O₂)(H₂O)₄]⁺ + 2 H₂O", "what": "Binding of C₅HF₆O₂⁻, to give Cu(II) with 1 × hexafluoroacetylacetonate, at a net charge of +1", "ligand": {"name": "hexafluoroacetylacetonate", "as_a_neutral_molecule": "C₅H₂F₆O₂", "SMILES_without_its_movable_protons,_and_with_its_donors_numbered": "FC(F)(F)C(=[O:1])[CH-:3]C(C(F)(F)F)=[O:2]"}, "about": "An equilibrium in water at 25 °C and infinite dilution, of the sort that decides what wet etches, cleans and polishes dissolve and keep in solution. A complex here has one central atom, and is given in its lowest form found, with whatever number of bound waters that has. Ions and ligands are crossed to fill series, so many of these species would really precipitate, polymerise or react further, or form too slowly to be seen, and none of that is considered.", "series": ["Binding of C₅HF₆O₂⁻, to give M(II) with 1 × hexafluoroacetylacetonate, at a net charge of +1", "Binding of L, with a charge of −1, to give Cu(II) with 1 × L, at a net charge of +1", "Binding of C₅HF₆O₂⁻, to give Cu(II) with n × hexafluoroacetylacetonate, at a net charge of +2 − n"], "method": {"solvent": "There are two models of the water, both inside a continuum. The fuller one gives each solute 12 explicit outer waters, beyond any that are bound to its centre. The other has no outer waters. The continuum has no hydrogen bonds, and hydrates small or highly charged ions too weakly, so without outer waters a reaction that neutralises charge is often too favourable by many powers of ten.", "structures": "The learned potential OrbMol-v2, with a cheap continuum and corrections from DFT, searched the number of bound waters, the donors, the protons' places, the shape and the conformation. The lowest forms were then relaxed in B3LYP-D4 by PySCF, in C-PCM water with SMD's radii, with def2-SVP on H to F, def2-TZVP on heavier atoms (less the main groups' f functions), and diffuse functions on N, chalcogens and halogens. They were ranked by their free energy in ωB97M-V, the main method, less 8 kJ/mol for each bound water, which is our estimate of its gain from outer waters. The lowest was given outer waters, as were any close second and any likely form with one or two more bound waters, which may last only among outer ones. The lowest of those was then taken, by that method and the potential's vibrations, or by DFT's own where those were in doubt. It's used in every method. The model with no outer waters uses the form from which that cluster was begun, which needn't be its own lowest. Except under its clusters, a species is described below as it is with no outer waters.", "outer_waters": "The learned potential searched about 250 arrangements of the outer waters on that form, and B3LYP-D4 relaxed the whole of the likeliest cluster in which the solute keeps its protons and ligands. Its vibrations are from one-sided differences of DFT's forces, less the potential's estimate of their anharmonic error. A solute X has the chemical potential of X(H₂O)₁₂, less that of (H₂O)₁₂ at a twelfth of the liquid's concentration. One minimum so stands for the liquid's many arrangements. Bound waters may come off as it relaxes, which leaves more than 12 outer ones, and those further ones are subtracted at water's own chemical potential. The solute's conformation isn't searched again among the waters, so it may keep an inner hydrogen bond that they would really open. A free ligand, or an ion with only water's ligands, usually has the mean of two or three independent searches. Any CCSD(T) value with outer waters is ωB97M-V's, plus what CCSD(T) changes in the reaction without them, in which each proton is for this counted as H₃O⁺ less H₂O. There is none if a species has another form among the waters.", "free_energies": "All methods share the terms for nuclear motion: a rigid rotor with B3LYP-D4's unscaled harmonic vibrations, from differences of its forces, with Grimme's free-rotor entropy for modes under about 100 cm⁻¹. Small imaginary wavenumbers, which waters' nearly free turns often give, count as real. The terms include the spin's multiplicity and the symmetry number, which for a complex and its clusters is that of its donors on the nearest ideal polyhedron, halved if it's chiral and its ligand isn't. A linear complex has the whole molecule's, if that is larger. Other forms, conformers and orbital degeneracy aren't counted. Solutes are at 1 mol/L, and water is the pure liquid.", "energies": "Final energies are single points by PySCF, in the def2-TZVPD basis with density fitting, in SMD's continuum of water at 25 °C, with SMD18's radii for Br and I and at least 2 Å for each metal. Elements past Kr have def2's scalar-relativistic core potentials, and there is no other relativity, no spin–orbit coupling and no counterpoise correction. The second continuum is C-PCM, with 1.2 times the van der Waals radii (1.32 Å for H, and at least 2.4 Å for metals) and no surface tensions. The values in a vacuum are on the same structures. There most ions with two or more negative charges don't bind their last electrons, which only the basis holds in. Open shells are unrestricted. Several fillings of the centre's open shell were tried where its levels lie close.", "water": "With outer waters, a water molecule's chemical potential is the step from (H₂O)₁₂ to (H₂O)₁₃, by the means of about 16 searches of each. Without them, it's that of one molecule in the continuum, at 55.34 mol/L.", "properties": "Charges, spins and Wiberg's bond orders are of ωB97M-V's orbitals in SMD, in intrinsic atomic orbitals that are built on the free atoms' Hartree–Fock orbitals. The frontier levels are that calculation's too, where the lowest empty one is often a diffuse state, and the dipole is about the centre of mass.", "tests": "Of 464 species that were searched again with twice the starts, 13 came out over 14 kJ/mol lower with outer waters, which is 2.5 powers of ten in a constant, and 13 as much higher. The largest fall was 25 kJ/mol. Of 925 searches of outer waters on ions that had several, 1 ended over 25 kJ/mol above their middle one, or the lower of two. Such a stray is left out, but wouldn't be noticed in a complex with a ligand, which nearly always has only one. In 189 reactions with no outer waters, ωB97M-V/def2-QZVPPD was 2.9 kJ/mol from the main method on average (4.2% of their free energies' mean size). In 189 reactions with no outer waters, ωB97M-V by Psi4 was 0.9 kJ/mol from the main method on average (1.3% of their free energies' mean size).", "runs": "The runs below include those on rival forms, whose warnings needn't apply to the forms that are used."}, "results": [{"model": "with 12 outer waters", "equation": "[Cu(H₂O)₆]²⁺ + C₅HF₆O₂⁻ ⇌ [Cu(C₅HF₆O₂)(H₂O)₄]⁺ + 2 H₂O", "known_error": "Against 553 binding constants that were measured, or follow from measured constants, ωB97M-V's values with 12 outer waters were 2.5 powers of ten off on average (50% of their mean size), with a mean error of +1.8. The other methods' average misses were: PBE0-D3(BJ) 3.3, r²SCAN-D4 2.9, CCSD(T) 2.5 (on 131). Between like-charged cases that differ only in the ion or the ligand, the 2741 changes were off by 67% of their measured mean size, and 92% of the 1754 of a power of ten or more had the right sign. Within one oxidation state, the 2708 changes were off by 67% of their measured mean size, and 92% of the 1736 of a power of ten or more had the right sign. The check of ωB97M-V, whose marks were 2 powers of ten, 50% and 85%, was missed. For the 172 with a ligand that we class, like this one, as binding by two donors, the mean error was +2.3, with a standard deviation of 1.8. For the 137 with this case's charges, the mean error was +1.3, with a standard deviation of 2.0. For the 59 with this ion, the mean error was +2.8, with a standard deviation of 2.0. Too few have this ligand to give an error for those.", "scatter": "Independent searches of one solute's outer waters scatter by about 6 kJ/mol, which here is a standard deviation of about 1.3 in the value.", "log₁₀ K of binding": {"ωB97M-V": 5.8, "PBE0-D3(BJ)": 7.7, "r²SCAN-D4": 7.2}, "agreement": "The 3 methods agree in sign, and span 1.9, or 33% of ωB97M-V's value. They share the structures and the model of the water, whose errors aren't in that spread."}, {"model": "with no outer waters", "equation": "[Cu(H₂O)₆]²⁺ + C₅HF₆O₂⁻ ⇌ [Cu(C₅HF₆O₂)(H₂O)₄]⁺ + 2 H₂O", "known_error": "Against 553 binding constants that were measured, or follow from measured constants, ωB97M-V's values with no outer waters were 9.3 powers of ten off on average (185% of their mean size), with a mean error of +9.3. The other methods' average misses were: PBE0-D3(BJ) 10.0, r²SCAN-D4 10.1, LC-ωPBE-D3(BJ) 10.4, CCSD(T) 9.1 (on 188). Between like-charged cases that differ only in the ion or the ligand, the 2741 changes were off by 121% of their measured mean size, and 93% of the 1754 of a power of ten or more had the right sign. Within one oxidation state, the 2708 changes were off by 120% of their measured mean size, and 93% of the 1736 of a power of ten or more had the right sign. The check of ωB97M-V, whose marks were 2 powers of ten, 50% and 85%, was missed. For the 172 with a ligand that we class, like this one, as binding by two donors, the mean error was +9.8, with a standard deviation of 4.6. For the 137 with this case's charges, the mean error was +7.7, with a standard deviation of 4.2. For the 59 with this ion, the mean error was +9.6, with a standard deviation of 5.4. Too few have this ligand to give an error for those.", "log₁₀ K of binding": {"ωB97M-V": 8.7, "PBE0-D3(BJ)": 9.1, "r²SCAN-D4": 10.2, "LC-ωPBE-D3(BJ)": 9.7}, "agreement": "The 4 methods agree in sign, and span 1.5, or 17% of ωB97M-V's value. They share the structures and the model of the water, whose errors aren't in that spread.", "in_another_continuum": {"ωB97M-V in C-PCM": 11.8}}], "free_energy's_parts_kJ_per_mol": {"ωB97M-V energy in a vacuum": -788.2, "ωB97M-V SMD solvation": 747.5, "B3LYP-D4 nuclear motion, with spin and symmetry": -8.8, "total with no outer waters": -49.5, "ωB97M-V change to the model with outer waters": 16.6, "total with 12 outer waters": -32.9}, "species": [{"species": "[Cu(H₂O)₆]²⁺", "spin": "doublet", "spins_tried": ["doublet"], "ωB97M-V_⟨S²⟩": 0.751, "coordination_number": 6, "shape": "octahedral", "bonds_to_the_centre": [{"donor": "H₂O", "B3LYP-D4_lengths_Å": [2.022, 2.025, 2.027, 2.028, 2.302, 2.309], "ωB97M-V_bond_orders": [0.18, 0.18, 0.18, 0.18, 0.07, 0.07]}], "ωB97M-V_charges_e": {"Cu": 1.49, "H₂O, on average": 0.09}, "ωB97M-V_spin_on_the_centre": 0.81, "most_positive_proton": {"on": "O", "ωB97M-V_charge_e": 0.442, "B3LYP-D4_bond_length_Å": 0.973}, "ωB97M-V_levels_eV": {"highest filled": -11.1, "lowest empty": -1.126}, "ωB97M-V_dipole_D": 3.8, "ωB97M-V_SMD_solvation_energy_kJ_per_mol": -919.8, "B3LYP-D4_zero_point_energy_kJ_per_mol": 385.2, "B3LYP-D4_symmetric_stretch_of_the_bonds_to_the_centre_cm⁻¹": 373, "symmetry_number": 24, "searched": {"relaxations by the learned potential": 264, "constitutions ranked by DFT": 8, "forms that DFT began to relax": 6}, "other_forms": [{"form": "[Cu(H₂O)₅]²⁺", "spin": "doublet", "shape": "square pyramidal", "donors": {"H₂O": 5}, "free_energy_above_it_with_no_outer_waters_kJ_per_mol": {"ωB97M-V": 5.5, "PBE0-D3(BJ)": 2.9, "r²SCAN-D4": 5.8, "LC-ωPBE-D3(BJ)": -0.2}}, {"form": "[Cu(H₂O)₄]²⁺", "spin": "doublet", "shape": "square planar", "donors": {"H₂O": 4}, "free_energy_above_it_with_no_outer_waters_kJ_per_mol": {"ωB97M-V": 33.1, "PBE0-D3(BJ)": 29.0, "r²SCAN-D4": 35.6, "LC-ωPBE-D3(BJ)": 23.6}}], "its_clusters_with_outer_waters": [{"hydrogen_bonds_given_to_the_outer_waters": 12, "hydrogen_bonds_taken_from_them": 5, "ωB97M-V_charge_on_them_e": 0.58, "B3LYP-D4_bonds_to_the_centre_Å": {"H₂O": [2.018, 2.023, 2.03, 2.035, 2.403, 2.435]}, "ωB97M-V_chemical_potential_less_that_with_no_outer_waters_kJ_per_mol": -25.5}, {"hydrogen_bonds_given_to_the_outer_waters": 12, "hydrogen_bonds_taken_from_them": 4, "ωB97M-V_charge_on_them_e": 0.6, "B3LYP-D4_bonds_to_the_centre_Å": {"H₂O": [1.963, 1.994, 2.066, 2.082, 2.33, 2.508]}, "ωB97M-V_chemical_potential_less_that_with_no_outer_waters_kJ_per_mol": -27.8}, {"hydrogen_bonds_given_to_the_outer_waters": 12, "hydrogen_bonds_taken_from_them": 4, "ωB97M-V_charge_on_them_e": 0.62, "B3LYP-D4_bonds_to_the_centre_Å": {"H₂O": [2.004, 2.019, 2.022, 2.033, 2.425, 2.428]}, "ωB97M-V_chemical_potential_less_that_with_no_outer_waters_kJ_per_mol": -25.9}]}, {"species": "C₅HF₆O₂⁻", "spin": "singlet", "ωB97M-V_most_negative_donor's_charge_e": -0.64, "ωB97M-V_levels_eV": {"highest filled": -8.718, "lowest empty": 0.54}, "ωB97M-V_dipole_D": 7.58, "ωB97M-V_SMD_solvation_energy_kJ_per_mol": -195.6, "B3LYP-D4_zero_point_energy_kJ_per_mol": 166.1, "symmetry_number": 1, "searched": {"relaxations by the learned potential": 176, "constitutions ranked by DFT": 1, "forms that DFT began to relax": 5}, "its_clusters_with_outer_waters": [{"hydrogen_bonds_given_to_the_outer_waters": 0, "hydrogen_bonds_taken_from_them": 4, "ωB97M-V_charge_on_them_e": -0.23, "ωB97M-V_chemical_potential_less_that_with_no_outer_waters_kJ_per_mol": 13.3}, {"hydrogen_bonds_given_to_the_outer_waters": 0, "hydrogen_bonds_taken_from_them": 4, "ωB97M-V_charge_on_them_e": -0.21, "ωB97M-V_chemical_potential_less_that_with_no_outer_waters_kJ_per_mol": 20.0}, {"hydrogen_bonds_given_to_the_outer_waters": 0, "hydrogen_bonds_taken_from_them": 4, "ωB97M-V_charge_on_them_e": -0.23, "ωB97M-V_chemical_potential_less_that_with_no_outer_waters_kJ_per_mol": 8.4}]}, {"species": "[Cu(C₅HF₆O₂)(H₂O)₄]⁺", "spin": "doublet", "spins_tried": ["doublet"], "ωB97M-V_⟨S²⟩": 0.752, "coordination_number": 6, "shape": "octahedral", "opposite_each_other": ["H₂O and H₂O", "H₂O and carbonyl O of C₅HF₆O₂", "H₂O and carbonyl O of C₅HF₆O₂"], "bonds_to_the_centre": [{"donor": "carbonyl O of C₅HF₆O₂", "B3LYP-D4_lengths_Å": [1.97, 1.973], "ωB97M-V_bond_orders": [0.21, 0.21]}, {"donor": "H₂O", "B3LYP-D4_lengths_Å": [2.035, 2.04, 2.347, 2.353], "ωB97M-V_bond_orders": [0.16, 0.16, 0.07, 0.07]}], "ωB97M-V_charges_e": {"Cu": 1.45, "C₅HF₆O₂": -0.72, "H₂O, on average": 0.07}, "ωB97M-V_spin_on_the_centre": 0.78, "most_positive_proton": {"on": "O", "ωB97M-V_charge_e": 0.441, "B3LYP-D4_bond_length_Å": 0.972}, "ωB97M-V_levels_eV": {"highest filled": -9.733, "lowest empty": -0.89}, "ωB97M-V_dipole_D": 16.03, "ωB97M-V_SMD_solvation_energy_kJ_per_mol": -306.3, "B3LYP-D4_zero_point_energy_kJ_per_mol": 427.4, "symmetry_number": 2, "searched": {"relaxations by the learned potential": 220, "constitutions ranked by DFT": 24, "forms that DFT began to relax": 9}, "other_forms": [{"form": "[Cu(C₅HF₆O₂)(H₂O)₃]⁺", "spin": "doublet", "shape": "square pyramidal", "donors": {"carbonyl O of C₅HF₆O₂": 2, "H₂O": 3}, "free_energy_above_it_with_no_outer_waters_kJ_per_mol": {"ωB97M-V": 4.2, "PBE0-D3(BJ)": 1.0, "r²SCAN-D4": 3.5, "LC-ωPBE-D3(BJ)": -1.6}}, {"form": "[Cu(C₅HF₆O₂)(H₂O)₂]⁺", "spin": "doublet", "shape": "square planar", "donors": {"carbonyl O of C₅HF₆O₂": 2, "H₂O": 2}, "free_energy_above_it_with_no_outer_waters_kJ_per_mol": {"ωB97M-V": 16.7, "PBE0-D3(BJ)": 10.4, "r²SCAN-D4": 16.7, "LC-ωPBE-D3(BJ)": 6.2}}], "B3LYP-D4_harmonic_wavenumbers_cm⁻¹": "96i 30 36 40 42 64 70 88 93 96 100 103 108 116 124 133 158 162 167 176 201 218 244 251 273 274 307 318 325 351 357 372 388 401 492 508 511 512 527 528 589 592 648 660 678 743 744 776 822 829 968 1101 1105 1107 1149 1172 1179 1248 1358 1482 1571 1579 1580 1581 1588 1681 3265 3735 3737 3763 3764 3807 3810 3840 3842", "B3LYP-D4_atoms_Å": "Cu 0.000 0.000 0.000; F -2.636 -2.436 -2.909; C -3.012 -1.152 -2.782; F -4.081 -1.123 -1.965; F -3.407 -0.719 -3.986; C -1.861 -0.316 -2.176; O -1.459 -0.773 -1.075; C -1.407 0.812 -2.867; C -0.381 1.615 -2.357; C 0.050 2.870 -3.150; F -0.252 3.978 -2.447; F 1.379 2.865 -3.347; F -0.541 2.972 -4.347; O 0.267 1.470 -1.288; H -1.866 1.076 -3.816; O -0.204 -1.554 1.298; O 1.582 -1.263 -1.200; O 1.468 0.732 1.213; O -1.480 1.379 1.190; H -2.333 1.444 0.732; H 2.349 -0.747 -1.493; H -1.084 -1.967 1.263; H 2.329 0.317 1.032; H 1.961 -2.002 -0.698; H 1.613 1.686 1.092; H -0.067 -1.306 2.228; H -1.702 1.031 2.068", "its_clusters_with_outer_waters": [{"hydrogen_bonds_given_to_the_outer_waters": 8, "hydrogen_bonds_taken_from_them": 2, "ωB97M-V_charge_on_them_e": 0.43, "B3LYP-D4_bonds_to_the_centre_Å": {"carbonyl O of C₅HF₆O₂": [1.978, 1.993], "H₂O": [1.993, 2.004, 2.39, 2.42]}, "ωB97M-V_chemical_potential_less_that_with_no_outer_waters_kJ_per_mol": -13.9}], "the_first_cluster's_B3LYP-D4_atoms_Å": "Cu 0.000 0.000 0.000; F -2.910 -1.881 -3.134; C -3.273 -0.669 -2.675; F -4.223 -0.859 -1.742; F -3.828 0.004 -3.692; C -2.051 0.045 -2.053; O -1.594 -0.564 -1.056; C -1.595 1.238 -2.629; C -0.498 1.928 -2.099; C -0.083 3.272 -2.737; F -0.214 4.263 -1.835; F 1.208 3.234 -3.109; F -0.810 3.602 -3.812; O 0.228 1.613 -1.122; H -2.111 1.643 -3.495; O -0.236 -1.584 1.205; O 1.236 -1.397 -1.495; O 1.571 0.527 1.106; O -1.554 1.221 1.396; H -2.120 1.838 0.875; H 2.156 -1.073 -1.637; H -1.140 -1.992 1.133; H 2.435 0.046 1.026; H 1.340 -2.231 -0.997; H 1.758 1.497 1.187; H 0.398 -2.310 0.937; H -2.164 0.617 1.870; O 2.081 -2.131 4.576; H 1.265 -1.610 4.368; H 1.793 -2.812 5.202; O -3.029 3.003 -0.086; H -3.180 2.664 -0.983; H -3.916 3.183 0.261; O 1.308 -3.576 0.395; H 1.999 -3.577 1.099; H 0.619 -4.232 0.652; O -2.870 -0.660 3.048; H -2.024 -0.719 3.549; H -3.554 -0.441 3.698; O -0.034 2.130 3.423; H -0.663 1.902 2.688; H -0.546 2.660 4.052; O 3.206 -3.104 2.310; H 2.797 -2.800 3.164; H 3.904 -3.731 2.556; O 1.828 3.147 1.672; H 1.378 3.713 1.026; H 1.157 2.975 2.376; O -0.160 -0.720 3.821; H -0.010 0.249 3.806; H -0.098 -0.998 2.877; O -2.688 -2.701 1.244; H -3.196 -2.469 0.451; H -2.948 -2.041 1.933; O -0.984 -4.996 1.039; H -1.611 -4.256 1.184; H -1.009 -5.509 1.860; O 3.912 -0.817 1.024; H 3.734 -1.677 1.487; H 4.606 -0.379 1.538; O 3.860 -0.549 -1.715; H 3.996 -0.629 -0.742; H 3.930 0.400 -1.900"}], "run_times": ["a search by a learned potential (OrbMol-v2, with a cheap continuum), with single points by B3LYP-D4 in C-PCM water in PySCF, 3 runs (3 to 19 atoms): 18 to 197 s each on 8 vCPUs (AMD EPYC).", "relaxation of the likeliest forms by B3LYP-D4 in C-PCM water, in PySCF, 2 runs (14 to 19 atoms): 308 to 597 s each on 8 vCPUs (AMD EPYC).", "a search by a learned potential (OrbMol-v2, with a cheap continuum), with single points and forces by B3LYP-D4 in C-PCM water in PySCF (19 atoms): 230 s on 8 vCPUs (AMD EPYC).", "relaxation of the likeliest forms by B3LYP-D4 in C-PCM water, in PySCF (3 atoms): 17 s on 4 vCPUs (AMD EPYC).", "vibrations by B3LYP-D4 in C-PCM water, in PySCF (3 atoms): 5 s on 4 vCPUs (AMD EPYC).", "def2-TZVPD single points in PySCF, in four functionals in SMD water, and in ωB97M-V also in C-PCM and a vacuum, 7 runs (3 to 19 atoms): 11 to 409 s each on 4 vCPUs (AMD EPYC).", "vibrations by B3LYP-D4 in C-PCM water, in PySCF, 5 runs (13 to 21 atoms): 98 to 1,079 s each on 16 vCPUs (AMD EPYC, Intel Xeon).", "a search of outer waters by a learned potential (OrbMol-v2, with a cheap continuum), 8 runs (50 to 63 atoms): 500 to 1,924 s each on 32 vCPUs (AMD EPYC, Intel Xeon).", "relaxation with outer waters by B3LYP-D4 in C-PCM water, in PySCF, 7 runs (50 to 55 atoms): 981 to 1,689 s each on 16 vCPUs (AMD EPYC, Intel Xeon).", "vibrations with outer waters by B3LYP-D4 in C-PCM water, in PySCF, 21 runs (50 to 63 atoms): 1,509 to 4,665 s each on 32 vCPUs (AMD EPYC, Intel Xeon).", "def2-TZVPD single points in PySCF, in three functionals in SMD water, 3 runs (55 atoms): 1,244 to 1,498 s each on 16 vCPUs (AMD EPYC).", "def2-TZVPD single points in PySCF, in three functionals in SMD water, 3 runs (50 atoms): 934 to 1,006 s each on 32 vCPUs (AMD EPYC, Intel Xeon).", "a search by a learned potential (OrbMol-v2, with a cheap continuum), with single points and forces by B3LYP-D4 in C-PCM water in PySCF (30 atoms): 985 s on 16 vCPUs (AMD EPYC).", "relaxation of the likeliest forms by B3LYP-D4 in C-PCM water, in PySCF, 2 runs (27 to 30 atoms): 724 to 3,547 s each on 16 vCPUs (AMD EPYC).", "def2-TZVPD single points in PySCF, in four functionals in SMD water, and in ωB97M-V also in C-PCM and a vacuum, 5 runs (21 to 30 atoms): 1,180 to 2,596 s each on 8 vCPUs (AMD EPYC, Intel Xeon).", "vibrations by B3LYP-D4 in C-PCM water, in PySCF, 3 runs (24 to 27 atoms): 778 to 1,469 s each on 32 vCPUs (AMD EPYC, Intel Xeon).", "relaxation with outer waters by B3LYP-D4 in C-PCM water, in PySCF (63 atoms): 2,611 s on 32 vCPUs (AMD EPYC).", "def2-TZVPD single points in PySCF, in three functionals in SMD water (63 atoms): 1,933 s on 60 vCPUs (Intel Xeon)."]}